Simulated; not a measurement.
{"formula": "K2TlInCl4", "space_group": "P2/m", "property": "spin–orbit splittings at the band edges", "method": {"name": "r²SCAN with spin–orbit coupling", "program": "dft", "known_error": "In our tests on 11 semiconductors with no atom heavier than tellurium, r²SCAN's split-off energies were typically 5% under the measured ones (in Carrier and Wei, arXiv:cond-mat/0403409), while its gaps are usually too narrow, and its spin splittings have had only one test against measurement (Sakano et al., arXiv:1205.3005)."}, "notes": ["The bands, and so the gap, were made self-consistent with spin–orbit coupling, with no atom moved.", "The crystal has an inversion, which with time reversal keeps every level twofold, so no band's spins are split.", "Coordinates of k are in the reciprocal axes of the conventional cell.", "The remaining notes are on the crystal's structure and ground state.", "Without spin–orbit coupling, the gap in r²SCAN+rVV10 of a halide of Tl or Pb is typically about 10% too narrow.", "With spin–orbit coupling a gap in r²SCAN+rVV10 is usually too narrow, so it needn't be nearer the real one than the gap without."], "values": {"r²SCAN_gap_without_the_coupling_eV": 3.42, "r²SCAN_gap_with_the_coupling_eV": 3.28, "valence_top_at": "zone-boundary point k = (0.5, 0.5, 0)", "conduction_bottom_at": "zone-boundary point k = (0, 0, 0.5)", "valence_spin_splitting_meV": 0, "valence_spin_splitting_coefficient_α_eV_Å": 0, "conduction_spin_splitting_meV": 0, "conduction_spin_splitting_coefficient_α_eV_Å": 0}, "structure": {"cell": {"a": 7.652, "b": 4.419, "c": 7.806, "beta": 109.08}, "sites": [["K", "1a", 0, 0, 0], ["K", "1e", 0.5, 0.5, 0], ["Tl", "1f", 0, 0.5, 0.5], ["In", "1g", 0.5, 0, 0.5], ["Cl", "2m", 0.2543, 0, 0.7603], ["Cl", "2n", 0.2475, 0.5, 0.2399]], "relaxed_in": "r²SCAN+rVV10", "starting_structure": "a calculated one from the Alexandria database"}, "ground_state": {"method": "r²SCAN+rVV10", "program": "dft", "energy_above_hull_meV_per_atom": 53, "magnetic_order": "none"}, "notes_on_the_results": {"notes": ["Without the coupling, neither edge is a threefold level that lies clear of the other bands, so no split-off energy is given."]}, "run_times": {"this_property": ["r²SCAN single point, 2 runs (8 atoms): 11 s (36 k-points) and 25 s (144 k-points) on 4 vCPUs (Intel Xeon).", "r²SCAN single point with band energies (8 atoms, 36 k-points, bands at 110 k-points): 3 s on 16 vCPUs (AMD EPYC).", "r²SCAN single point with band energies, 2 runs (8 atoms, 36 k-points): 10 s (bands at 10 k-points) and 14 s (bands at 49 k-points) on 4 vCPUs (Intel Xeon).", "r²SCAN+SOC single point with band energies (8 atoms, 36 k-points, with a search for the band edges over many further k-points): 5 s on 16 vCPUs (AMD EPYC).", "Together these used 6.1 vCPU-minutes."]}}